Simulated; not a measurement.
{"layers_of": "tmeda", "formula": "C6H16N2", "series": "Only the coverage changes.", "abbreviations": {"tmeda": "tetramethylethylenediamine, C6H16N2"}, "face": "NiSi(010)", "about": "Part of a network of reactions for the thermal atomic layer deposition of NiSi on itself. The slab was cut from the crystal at rev-vdW-DF2's lattice (a = 5.156, b = 3.364, c = 5.600 Å), and is 6.7 Å thick, with its lowest 40% of atoms held and Ni and Si outermost. In rev-vdW-DF2 its surface energy is 16% above that of the lowest face that was tried, (111), at chemical potentials midway between those of the film's equilibria with its two neighbouring solids. In rev-vdW-DF2's tests of this slab with Cl, CO and an adatom, a finer k-mesh than the energies' moved an energy of adsorption by up to 0.01 eV (0.9%), a wider cell (where the site was the same) by 0.05 eV (3.9%), and more held layers by 0.03 eV (2.3%), where the percentages are of those energies' mean size. Large adsorbates in the wide cell also shift the top atoms sideways, by up to 0.5 Å, which those tests don't cover. ", "method": "Plane-wave PAW DFT in our DFT code. rev-vdW-DF2 made the structures and vibrations, from starts that learned potentials proposed, and r²SCAN+rVV10, optB88-vdW and RPBE are single points on those structures. optB88-vdW is close kin to rev-vdW-DF2, so their agreement shows little. RPBE has no dispersion, so it binds large fragments too weakly, to the slab and to each other. A star marks what is adsorbed. Energies are electronic, with no zero-point energy unless they say so. PET-MAD ran with D3 dispersion. The slab is Ni40Si40, with its lowest 32 atoms held, in a cell of 1.16 nm² by 27.5 Å, with a dipole correction. Its k-mesh is 2×2 shifted for structures and 3×3 shifted for energies, which are extrapolated from a Gaussian smearing of 0.2 eV. Each energy had a search for lower electronic states. rev-vdW-DF2's also tested for a magnet, and the other methods have spin only where it found one. Each layer is the lowest that was found with every copy whole and touching the slab, and with no atom of the slab over about 1.8 Å from its site. It has to repeat with the cell, so an order that doesn't fit is missed. Copies may not come within bonding distance, of about 1.25 single bonds, except by metal, Si or B atoms, or as bare P. Nothing here tests a layer against breaking up, or against a compound of the film. The cell holds only a few copies, and some counts can't pack evenly in it. So where the binding jumps, and by how much, depends on the cell as well as on the ligand. ", "known_errors": ["Against 9 binding energies of H, O and small molecules on Ru, Rh and Ir, derived from measurements, the mean absolute error was 0.33 eV (29% of the mean size) in rev-vdW-DF2, 0.49 (43%) in r²SCAN+rVV10, 0.33 (29%) in optB88-vdW and 0.29 (25%) in RPBE. In rev-vdW-DF2, all of them were too strong. RPBE's error is mostly that of NH₃ and two alkanes, which it binds too weakly or not at all. In rev-vdW-DF2, 7 differences between them of over 0.2 eV (0.61 on average) were 25% off, and 100% had the right sign. So rev-vdW-DF2 missed our pass mark (0.2 eV and 25%, with differences under 50% off and 85% right in sign). Trends between faces are barely tested. No measured case had a halogen, a precursor or a large ligand, or was on Mo or a compound.", "Against the 7 densest layers seen in vacuum on Ru and Rh, the mean absolute error was 0.10 of a layer (17% of the mean size) in rev-vdW-DF2, 0.14 (23%) in r²SCAN+rVV10, 0.10 (17%) in optB88-vdW and 0.08 (14%) in RPBE. Ours end where one more molecule binds by under 30 kT, partly at assumed temperatures, and Cl's and Br's were 56% and 31% too dense in rev-vdW-DF2, though slow sticking may limit the measured ones. Against 2 measured falls of binding with coverage on Ru, the mean absolute error was 0.18 eV (41% of the mean size) in rev-vdW-DF2, 0.15 (34%) in r²SCAN+rVV10, 0.18 (40%) in optB88-vdW and 0.07 (16%) in RPBE. So rev-vdW-DF2 met our pass mark (20% in the layers, and 0.2 eV and 50% in the falls). No measured case was of a large ligand, or on Mo or a compound.", "For 42 random fragments and faces, a search twice as long from another seed differed by 0.010 eV a copy on average over 216 counts (4% of their mean change with coverage), and 0.24 at worst, where no atom of the slab had moved by over 0.8 Å. Where one had, it was 0.037 eV a copy on average over 69 counts (11% of their mean change with coverage), and 0.23 at worst.", "In 54 random cases with no spin in the narrower cells, VASP's r²SCAN+rVV10 gave the changes in a copy's mean energy with coverage within 0.011 eV of this program's on average (2.4% of their mean size), and 0.05 eV at worst."], "search": "At each count the learned potential PET-MAD began 80 to 96 relaxations, of ordered and random arrangements and of changes to the lowest. Another learned potential also ranked the lowest, with short anneals. DFT relaxed up to 5 of each count, and a lower one may exist.", "reaction": "tmeda(g) → tmeda*", "how_to_read": "A further copy's energy is the mean for those added since the row before. Structures have z from the clean slab's highest atom, and leave out H. Distances between copies leave out H.", "clean_face_in_rev-vdW-DF2": {"sides_Å": [[11.2, 0.0], [-5.6, 10.31]], "repeats_of_its_smallest_cell": 4, "work_function_eV": 5.01, "highest_atoms_Å": "Si 0.46 4.22 -1.63; Si 6.07 4.22 -1.63; Si 0.46 9.38 -1.63; Si 6.07 9.37 -1.63; Si 2.33 1.64 -1.63; Si 7.93 1.64 -1.63; Si 2.33 6.80 -1.62; Si -3.27 6.80 -1.63; Ni 4.52 2.54 -1.64; Ni -1.08 2.54 -1.64; Ni 4.52 7.70 -1.64; Ni -1.08 7.70 -1.64; Ni 3.88 5.13 -1.64; Ni -1.72 5.12 -1.64; Ni 3.88 10.28 -1.64; Ni -1.72 10.28 -1.65; Si 5.20 0.91 -0.01; Si -0.39 0.91 -0.01; Si 5.21 6.07 -0.01; Si -0.39 6.07 -0.01; Si 3.19 3.49 0.00; Si 8.79 3.49 0.00; Si 3.19 8.65 0.00; Si -2.41 8.65 0.00; Ni 1.06 2.65 -0.09; Ni 6.66 2.65 -0.09; Ni 1.06 7.81 -0.09; Ni 6.66 7.81 -0.09; Ni 1.74 0.07 -0.09; Ni 7.34 0.07 -0.09; Ni 1.74 5.23 -0.09; Ni 7.34 5.23 -0.09"}, "layers": [{"copies": 1, "per_nm²": 0.9, "each_further_copy_eV": {"r²SCAN+rVV10": -1.88, "optB88-vdW": -1.57, "RPBE": 0.38, "signs": "differ, but only by RPBE's"}, "in_rev-vdW-DF2": {"copies_by_their_bonds": {"N to 1 Si (×2)": 1}, "bonds_to_the_slab_Å": {"N–Si": "2.16 to 2.21"}, "mean_bader_charge_e": -0.04, "work_function_eV": 3.04, "largest_move_of_a_slab_atom_Å": 0.26, "structure_Å": "C 3.44 1.74 2.54; N 3.20 3.15 2.18; C 1.93 3.56 2.82; C 4.36 3.96 2.64; C 4.06 5.45 2.72; N 5.20 6.28 2.27; C 6.49 5.88 2.88; C 4.94 7.69 2.66"}}, {"copies": 2, "per_nm²": 1.7, "each_further_copy_eV": {"rev-vdW-DF2": -0.68, "r²SCAN+rVV10": -0.74, "optB88-vdW": -0.9, "RPBE": 0.9, "range": "1.80 eV, 224% of their mean size (0.22 eV without RPBE)", "signs": "differ, but only by RPBE's"}, "mean_of_all_copies_eV": {"rev-vdW-DF2": -1.11, "r²SCAN+rVV10": -1.31, "optB88-vdW": -1.23, "RPBE": 0.64}, "in_rev-vdW-DF2": {"copies_by_their_bonds": {"N to 1 Ni; N to 1 Si": 1, "N to 1 Si": 1}, "bonds_to_the_slab_Å": {"N–Ni": "2.30", "N–Si": "2.31 to 2.32"}, "to_the_nearest_other_copy_Å": "3.57", "mean_bader_charge_e": -0.03, "work_function_eV": 2.75, "largest_move_of_a_slab_atom_Å": 0.44}}, {"copies": 3, "per_nm²": 2.6, "each_further_copy_eV": {"rev-vdW-DF2": -0.85, "r²SCAN+rVV10": -0.94, "optB88-vdW": -1.08, "RPBE": 0.52, "range": "1.60 eV, 189% of their mean size (0.23 eV without RPBE)", "signs": "differ, but only by RPBE's"}, "mean_of_all_copies_eV": {"rev-vdW-DF2": -1.02, "r²SCAN+rVV10": -1.19, "optB88-vdW": -1.18, "RPBE": 0.6}, "in_rev-vdW-DF2": {"copies_by_their_bonds": {"N to 1 Si": 3}, "bonds_to_the_slab_Å": {"N–Si": "2.25 to 2.37"}, "to_the_nearest_other_copy_Å": "3.33 to 3.51", "mean_bader_charge_e": -0.04, "work_function_eV": 2.5, "largest_move_of_a_slab_atom_Å": 0.15, "structure_Å": "C 5.12 3.72 2.63; N 3.71 3.48 2.29; C 3.38 2.10 2.69; C 2.74 4.42 2.97; C 3.26 5.81 3.27; N 4.14 5.88 4.44; C 3.43 5.78 5.70; C 4.97 7.07 4.40; C -2.91 8.99 3.05; N -1.95 8.15 2.33; C -0.57 8.53 2.69; C -2.23 6.71 2.58; C -2.53 6.28 4.01; N -1.45 6.47 4.98; C -0.32 5.59 4.72; C -1.94 6.30 6.34; C 7.76 -0.48 5.00; N 8.47 0.78 4.95; C 8.21 1.56 6.15; C 8.11 1.54 3.75; C 8.66 1.02 2.43; N 10.13 1.14 2.20; C 10.66 2.43 2.67; C 10.86 0.04 2.88"}}], "denser_layers": "With 4 copies DFT's relaxations left no such layer: a copy rose out of contact with the slab (7 starts). So the last row is where the search ended, and a real layer may saturate before or after it.", "whether_the_methods_agree_on_further_copies": {"margin_eV": 0.05, "on_each_member's_sign": {"agree": 0, "disagree": 3}, "on_each_pair's_order": {"agree": 3, "disagree": 0}}, "run_times": ["a search for a fragment's layers with the learned potential PET-MAD (224 atoms): 4,422 s on 16 vCPUs (AMD EPYC).", "anneals by molecular dynamics, and relaxations with a learned potential, and not DFT, 4 runs (104 to 176 atoms): 117 to 155 s each on one shared H100.", "relaxations with a learned potential, and not DFT, 4 runs (104 to 176 atoms): 2 to 7 s each on one shared H100.", "rev-vdW-DF2 relaxation of a slab in our DFT code, 22 runs (80 to 176 atoms): 40 to 1,641 s each on 16 vCPUs (AMD EPYC, Intel Xeon).", "rev-vdW-DF2 single point on a slab in our DFT code, with a search for lower electronic states, 5 runs (80 to 152 atoms): 29 to 1,005 s each on 16 vCPUs (AMD EPYC, Intel Xeon).", "r²SCAN+rVV10 single point on a slab in our DFT code, with a search for lower electronic states, 4 runs (80 to 152 atoms): 240 to 417 s each on 16 vCPUs (AMD EPYC, Intel Xeon).", "optB88-vdW single point on a slab in our DFT code, with a search for lower electronic states, 4 runs (80 to 152 atoms): 79 to 134 s each on 16 vCPUs (Intel Xeon).", "RPBE single point on a slab in our DFT code, with a search for lower electronic states, 4 runs (80 to 152 atoms): 93 to 248 s each on 16 vCPUs (AMD EPYC, Intel Xeon)."]}